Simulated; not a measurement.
{"formula": "Cu2ZnO4", "space_group": "I4_1/amd", "property": "dielectric response", "method": {"name": "r²SCAN perturbation theory, at 0 K", "program": "dft"}, "notes": ["In our tests on crystals that have gaps under 1.5 eV and no Pb or Bi, the electronic permittivity was up to 40% off.", "Our six compounds of Cu had electronic permittivities 15 to 38% too high.", "The indices and the reflectance, at normal incidence, hold well below the gap and above the vibrations, and the polarisability is by Clausius and Mossotti's relation. A single permittivity is a mean over directions, and the single index and the reflectance follow from the mean electronic permittivity. The principal indices are listed lowest first, and the birefringence is their spread.", "Tensors have x along a and y in the plane of a and b, and a Born tensor is that of the atom at its site's listed position, with a row for each direction of the field.", "The listed frequencies are harmonic, at Γ and transverse, with each degenerate set given once. Stability away from Γ wasn't calculated.", "The remaining notes are on the crystal's structure and ground state.", "The gap of an oxide of Zn, Cd, In or tetravalent Sn in r²SCAN is often half the real one."], "caution": "Some of these results are doubtful; see the notes after them.", "values": {"static_permittivity": 11.0, "electronic_permittivity": 7.57, "ionic_permittivity": 3.45, "refractive_index": 2.75, "principal_refractive_indices": [2.208, 2.987, 2.987], "birefringence": 0.779, "reflectance_below_the_gap": 0.218, "electronic_polarisability_Å3_per_formula_unit": 12.5, "static_permittivity_tensor": [[13.1, 0, 0], [0, 13.1, 0], [0, 0, 6.8]], "electronic_permittivity_tensor": [[8.92, 0, 0], [0, 8.92, 0], [0, 0, 4.88]], "born_charges_e": [{"site": "Cu", "mean": 2.05, "tensor": [[0.96, 0, 0], [0, 4.09, -0.23], [0, 0.24, 1.08]]}, {"site": "Zn", "mean": 2.35, "tensor": [[2.49, 0, 0], [0, 2.49, 0], [0, 0, 2.07]]}, {"site": "O", "mean": -1.61, "tensor": [[-2.36, 0, 0], [0, -1.42, -0.18], [0, -0.32, -1.06]]}], "infrared_active_frequencies_cm-1": [89, 161, 187, 204, 330, 360, 403, 621, 671, 686], "permittivity_that_each_adds": [0.45, 0.27, 0.0, 0.7, 0.48, 0.07, 0.12, 1.21, 0.03, 0.11], "other_optical_frequencies_cm-1": [133, 141, 159, 255, 263, 264, 275, 331, 372, 431, 484, 484, 520, 596, 597, 615, 654, 670, 696], "highest_polar_longitudinal_frequency_cm-1": 707}, "structure": {"origin_choice": 2, "cell": {"a": 5.405, "c": 10.469}, "sites": [["Cu", "8c", 0, 0, 0], ["Zn", "4b", 0, 0.25, 0.375], ["O", "16h", 0, 0.0223, 0.7486]], "relaxed_in": "r²SCAN", "starting_structure": "a calculated one from the Materials Project"}, "ground_state": {"method": "r²SCAN", "program": "dft", "energy_above_hull_meV_per_atom": 36, "magnetic_order": "none"}, "notes_on_the_results": {"notes": ["The k-mesh may be coarse for the vibrations. It wasn't refined further, since a small error in their forces would change the static permittivity by under 4%.", "The least direct gap is only 0.83 eV in r²SCAN, whose gaps are usually too narrow, so the electronic permittivity and the figures that follow from it may be too large. In our tests r²SCAN's ε∞ was 7% above measurement in GaAs, but 29% in Cu₂O, whose band edge has d states.", "Of the 3.45 that the ions add to the mean permittivity, 1.21 comes from the vibration at 621 cm⁻¹ (kinetic energy 68% O and 32% Cu), 0.70 from that at 204 cm⁻¹ (39% Cu, 34% Zn and 26% O) and 0.48 from that at 330 cm⁻¹ (68% O and 26% Cu). The lowest vibration that adds 0.1 or more is at 89 cm⁻¹ (55% Cu, 24% O and 21% Zn), and adds 0.45. The polar vibrations' mean frequency, weighted by what each adds and taken over inverse squares, is 193 cm⁻¹.", "The lowest optical vibration's kinetic energy is 55% Cu, 24% O and 21% Zn, and the highest one's 85% O and 15% Cu.", "The structure's symmetry forbids piezoelectricity.", "The remaining notes are on the crystal's structure and ground state.", "The crystal lies 36 meV per atom above another structure of this formula, one from the Materials Project in space group Fd-3m."], "on_the_method": {"known_error": "In our tests against measurements, in r²SCAN, electronic permittivities over 5, in transition metals' compounds, were typically 16% too high (12 crystals), and static ones under 20 in those compounds were 13% off (10, mostly measured at room temperature)."}}, "run_times": {"this_property": ["r²SCAN DFPT Γ-point phonons, permittivity and Born charges with their ground state (14 atoms, 147 k-points, further k-points of its own for the field's response): 59 s on 16 vCPUs (AMD EPYC)."]}}